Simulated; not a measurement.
{"series": "Crystals in P6_3/mmc with 2 C, 4 Ti and 2 X in the primitive cell (further candidates)", "what_changes": "the element X, and at times its site or the structure's type", "about": "These values are gathered from the members' own records, and the series may have further members that aren't given here. A pair of members is compared in the methods that have both. The methods disagree on it if two put it in opposite orders, each by more than any stated margin, and it's otherwise too close to tell if one is within that margin. Signs are counted likewise. A percentage is null where the mean size is within the margin. Agreement between methods doesn't show that they're right.", "quantities": [{"quantity": "the mean ρλ at 295 K, in 1e-16 Ω m²", "methods_and_checks": ["Plane-wave PAW DFT, on perfect crystals, each at its functional's own 0 K lattice."], "members": [{"member": "Ti2InC (space group P6_3/mmc)", "note": "In HSE06 the program warned of a possible lower state, with a gap or unpaired spins, though true metals can get that warning too. A search of the primitive cell found none.", "r²SCAN": 19.8, "PBEsol": 19.7, "RPBE": 20.7, "r²SCAN with spin–orbit coupling": 19.9, "LAK": 19.6, "TASK": 19.9, "HSE06": 19.9}, {"member": "Ti2SnC (space group P6_3/mmc)", "r²SCAN": 13.1, "PBEsol": 13.2, "RPBE": 13.6, "r²SCAN with spin–orbit coupling": 13.2, "LAK": 13.0, "TASK": 13.2, "HSE06": 13.1}, {"member": "Ti2PbC (space group P6_3/mmc)", "r²SCAN": 12.7, "PBEsol": 12.7, "RPBE": 13.0, "r²SCAN with spin–orbit coupling": 13.5, "LAK": 12.5, "TASK": 12.7, "HSE06": 12.6}], "agreement": {"margin": 0.05, "all methods": {"on_each_member's_sign": {"agree": 3, "disagree": 0}, "on_each_pair's_order": {"agree": 2, "disagree": 1}}, "PBEsol against r²SCAN": {"on_each_member's_sign": {"agree": 3, "disagree": 0}, "on_each_pair's_order": {"agree": 3, "disagree": 0}, "mean_difference": 0.0, "mean_absolute_difference_as_percent_of_the_mean_size": 0.4, "mean_absolute_difference_in_changes_between_members_as_percent_of_their_mean_size": 2.8}, "RPBE against r²SCAN": {"on_each_member's_sign": {"agree": 3, "disagree": 0}, "on_each_pair's_order": {"agree": 3, "disagree": 0}, "mean_difference": 0.567, "mean_absolute_difference_as_percent_of_the_mean_size": 3.7, "mean_absolute_difference_in_changes_between_members_as_percent_of_their_mean_size": 8.5}, "r²SCAN with spin–orbit coupling against r²SCAN": {"on_each_member's_sign": {"agree": 3, "disagree": 0}, "on_each_pair's_order": {"agree": 2, "disagree": 1}, "mean_difference": 0.333, "mean_absolute_difference_as_percent_of_the_mean_size": 2.2, "mean_absolute_difference_in_changes_between_members_as_percent_of_their_mean_size": 9.9}, "LAK against r²SCAN": {"on_each_member's_sign": {"agree": 3, "disagree": 0}, "on_each_pair's_order": {"agree": 3, "disagree": 0}, "mean_difference": -0.167, "mean_absolute_difference_as_percent_of_the_mean_size": 1.1, "mean_absolute_difference_in_changes_between_members_as_percent_of_their_mean_size": 1.4}, "TASK against r²SCAN": {"on_each_member's_sign": {"agree": 3, "disagree": 0}, "on_each_pair's_order": {"agree": 3, "disagree": 0}, "mean_difference": 0.0667, "mean_absolute_difference_as_percent_of_the_mean_size": 0.4, "mean_absolute_difference_in_changes_between_members_as_percent_of_their_mean_size": 1.4}, "HSE06 against r²SCAN": {"on_each_member's_sign": {"agree": 3, "disagree": 0}, "on_each_pair's_order": {"agree": 3, "disagree": 0}, "mean_difference": 0.0, "mean_absolute_difference_as_percent_of_the_mean_size": 0.4, "mean_absolute_difference_in_changes_between_members_as_percent_of_their_mean_size": 2.8}}}, {"quantity": "the bulk's mean phonon-limited resistivity at 295 K, in µΩ cm", "methods_and_checks": ["Plane-wave PAW DFT, on perfect crystals, each at its functional's own 0 K lattice. The linearised Boltzmann equation was solved with harmonic phonons and their couplings from density-functional perturbation theory. It leaves out thermal expansion, anharmonicity, defects, and scattering by other electrons or by spins. A mean resistivity is that of the mean conductivity. A mean free path is the Fermi surface's ρλ over the resistivity, unless it's weighted by the current. This method missed its lab check. At room temperature the main method differed from the measured phonon-limited resistivities of 10 compounds by a factor of 1.6 on average (7 too low). Studies of one compound can differ by 70%. It differed from 16 less certain values, most of which include defects' resistance, by a factor of 1.9 on average (15 too low)."], "members": [{"member": "Ti2InC (space group P6_3/mmc)", "r²SCAN": 11.6, "PBEsol": 11.1, "RPBE": 12.6, "r²SCAN with spin–orbit coupling": 11.7}, {"member": "Ti2SnC (space group P6_3/mmc)", "r²SCAN": 13.7, "PBEsol": 13.0, "RPBE": 15.1, "r²SCAN with spin–orbit coupling": 14.0}, {"member": "Ti2PbC (space group P6_3/mmc)", "r²SCAN": 19.5, "PBEsol": 17.7, "RPBE": 21.0, "r²SCAN with spin–orbit coupling": 22.1}], "agreement": {"margin": 0.05, "all methods": {"on_each_member's_sign": {"agree": 3, "disagree": 0}, "on_each_pair's_order": {"agree": 3, "disagree": 0}}, "PBEsol against r²SCAN": {"on_each_member's_sign": {"agree": 3, "disagree": 0}, "on_each_pair's_order": {"agree": 3, "disagree": 0}, "mean_difference": -1.0, "mean_absolute_difference_as_percent_of_the_mean_size": 6.7, "mean_absolute_difference_in_changes_between_members_as_percent_of_their_mean_size": 16.5}, "RPBE against r²SCAN": {"on_each_member's_sign": {"agree": 3, "disagree": 0}, "on_each_pair's_order": {"agree": 3, "disagree": 0}, "mean_difference": 1.3, "mean_absolute_difference_as_percent_of_the_mean_size": 8.7, "mean_absolute_difference_in_changes_between_members_as_percent_of_their_mean_size": 6.3}, "r²SCAN with spin–orbit coupling against r²SCAN": {"on_each_member's_sign": {"agree": 3, "disagree": 0}, "on_each_pair's_order": {"agree": 3, "disagree": 0}, "mean_difference": 1.0, "mean_absolute_difference_as_percent_of_the_mean_size": 6.7, "mean_absolute_difference_in_changes_between_members_as_percent_of_their_mean_size": 31.6}}}, {"quantity": "the mean resistivity of a 10 nm square line with diffuse walls at 295 K, in µΩ cm", "methods_and_checks": ["Plane-wave PAW DFT, on perfect crystals, each at its functional's own 0 K lattice. Each film or square line is a flawless single crystal at 295 K, with the bulk's bands, and with walls that are assumed to scatter every electron diffusely. Grain boundaries, liners, surface states and confinement are left out, so the narrowest widths only show that model's limit. It's solved in the relaxation-time approximation, in which each state takes the transport time of the nearest patch of the Fermi surface in the bulk's full Boltzmann solution for scattering by phonons. A mean is over 192 evenly spread orientations, as for long grains in series. This model passed its lab check on elemental metals' films. With diffuse faces the main method differed from 16 measured rises in resistivity of thin single-crystal films, of 6 elemental metals and nearly all from one laboratory, by 39% on average (12 too low), where our limit for passing is 50%, and gave about half of the one magnet's. It differed from 12 less certain values by a factor of 1.5 on average. An earlier study of this model missed a stricter limit on more films. Lines are unchecked. No compound has a firm check."], "members": [{"member": "Ti2InC (space group P6_3/mmc)", "r²SCAN": 59.8, "PBEsol": 57.2, "RPBE": 63.9, "r²SCAN with spin–orbit coupling": 60.9}, {"member": "Ti2SnC (space group P6_3/mmc)", "r²SCAN": 32.8, "PBEsol": 31.1, "RPBE": 35.6, "r²SCAN with spin–orbit coupling": 33.9}, {"member": "Ti2PbC (space group P6_3/mmc)", "r²SCAN": 48.0, "PBEsol": 42.8, "RPBE": 54.7, "r²SCAN with spin–orbit coupling": 72.2}], "agreement": {"margin": 0.2, "all methods": {"on_each_member's_sign": {"agree": 3, "disagree": 0}, "on_each_pair's_order": {"agree": 2, "disagree": 1}}, "PBEsol against r²SCAN": {"on_each_member's_sign": {"agree": 3, "disagree": 0}, "on_each_pair's_order": {"agree": 3, "disagree": 0}, "mean_difference": -3.17, "mean_absolute_difference_as_percent_of_the_mean_size": 6.8, "mean_absolute_difference_in_changes_between_members_as_percent_of_their_mean_size": 13.0}, "RPBE against r²SCAN": {"on_each_member's_sign": {"agree": 3, "disagree": 0}, "on_each_pair's_order": {"agree": 3, "disagree": 0}, "mean_difference": 4.53, "mean_absolute_difference_as_percent_of_the_mean_size": 9.7, "mean_absolute_difference_in_changes_between_members_as_percent_of_their_mean_size": 14.4}, "r²SCAN with spin–orbit coupling against r²SCAN": {"on_each_member's_sign": {"agree": 3, "disagree": 0}, "on_each_pair's_order": {"agree": 2, "disagree": 1}, "mean_difference": 8.8, "mean_absolute_difference_as_percent_of_the_mean_size": 18.8, "mean_absolute_difference_in_changes_between_members_as_percent_of_their_mean_size": 85.6}}}]}